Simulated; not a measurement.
{"formula": "Ba3W2O9", "space_group": "R-3c", "property": "vacancy", "of": {"defect": "O vacancy", "site": ["O", "18e", 0.8549, 0, 0.25], "charge": 0}, "method": {"name": "r²SCAN supercell, relaxed in a fixed cell", "program": "dft", "known_error": "In 25 pure metals the vacancy's energy was 0.3 eV from the measured one on average and up to 1.1 eV off, and O's in twelve oxides 0.8 eV and up to 1.9; no alloy or metallic compound was checked, and of magnetic compounds only two oxides, whose O vacancies were 0.3 and 0.9 eV too high."}, "notes": ["It is in a supercell of 84 atoms that repeats every 10.2 Å.", "In the compound the chemical potential of O is at most its element's, and wherever it is lower, the vacancy costs less by as much.", "Only the neutral defect was calculated, though in a crystal with a gap a charged one may cost less.", "An element's sites are numbered in the order in which the structure lists them.", "The values leave out spin–orbit coupling.", "The remaining notes are on the crystal's structure and ground state.", "In a wide-gap oxide of Ti, V, Nb, Ta, Mo or W, the gap in r²SCAN is typically 0 to 15% below the measured edge of absorption, by our tests."], "structure": {"cell": {"a": 10.159, "c": 13.996}, "sites": [["Ba", "18e", 0.3291, 0, 0.25], ["W", "12c", 0, 0, 0.145], ["O", "18e", 0.8549, 0, 0.25], ["O", "36f", -0.0014, 0.1604, 0.0896]], "relaxed_in": "r²SCAN", "starting_structure": "a measured one from the Crystallography Open Database"}, "values": {"formation_energy_with_its_atom_put_in_its_element_eV": 4.56, "the_same_with_no_atom_moved_eV": 5.33, "element_as": "O₂ molecules", "change_of_net_moment_muB": 0.0}, "ground_state": {"method": "r²SCAN", "program": "dft", "energy_above_hull_meV_per_atom": 0, "magnetic_order": "none"}, "notes_on_the_results": {"notes": ["Of the sites that DFT relaxed, the cheapest is O1.", "Relaxing moves the nearest atoms: 2 W by 0.02 Å inwards on average.", "The crystal's gap in r²SCAN is 3.93 eV, and the vacancy leaves 2.0 electrons in it, about 2.1 eV above the valence band.", "A learned potential (PET-OMat) gave DFT its first guesses, and found no other low minimum by pushing the atoms around this vacancy. From the undistorted crystal, DFT reached the same energy. Also relaxed: O2, 1.19 eV higher (its largest move is W's 0.29 Å and its highest filled level lies about 2.7 eV above the valence band)."]}, "run_times": {"this_property": ["The learned potential PET-OMat, relaxations of a supercell with a vacancy (83 atoms, 2 defect positions): 2.0 min on 16 vCPUs (AMD EPYC).", "r²SCAN relaxation in a fixed cell, 4 runs (9 k-points): from 4.9 min (84 atoms, 6 steps) to 9.3 min (83 atoms, 12 steps) on 16 vCPUs, summing to 31 min.", "r²SCAN single point, 9 runs (83 atoms): from 36 s (9 k-points) to 5.8 min (9 k-points, spin-polarised) on 16 vCPUs, summing to 23 min.", "r²SCAN single point, 2 runs (28 atoms): 16 s (27 k-points) and 27 s (54 k-points) on 4 vCPUs (Intel Xeon).", "Together these used 15 vCPU-hours.", "Its runs, timed or not, include those on the perfect crystal, but not any shared ones behind its element's energy."]}}